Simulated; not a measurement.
{"formula": "Ba2CaBi2", "space_group": "Cmc2_1", "property": "point defect", "of": {"defect": "interstitial Bi"}, "method": {"name": "r²SCAN+rVV10 supercell at one k-point, searched from several starting structures in PBEsol, corrected for its size, and set against HSE06's band edges", "program": "VASP 6.6.1, with our DFT code for the band edges and the permittivity, and pydefect 0.10.1 for the correction", "known_error": "This sort of defect wasn't checked systematically, but donors' levels deeper than 0.1 eV were 0.4 eV from measured ones on average, and anion vacancies' 0.6 eV, and localised holes were up to 0.8 eV too deep; formation energies were 0.5 eV off for Schottky and Frenkel pairs, nearly all in halides, and a like calculation of neutral oxygen vacancies was 0.8 eV off."}, "notes": ["Charges from +3 to −3 were calculated, in a supercell of 50 atoms whose images lie 13.2 Å apart. There, at one mean-value k-point, away from Γ, VASP relaxed 25 defect structures with PBEsol, and then, with r²SCAN+rVV10, the best at each charge that the defect held. A relaxation stops, often at its first step in the second functional, once it is predicted to gain under 4 meV more in the first or 8 meV in the second, and that gain is counted. One that runs out of steps may have up to 50 meV left. The size correction (after Kumagai and Oba) uses a static permittivity of 14.4 to 15.3 by axis.", "The remaining notes are on the crystal's structure and ground state.", "Without spin–orbit coupling, the gap in r²SCAN+rVV10 of a compound of Pb, Bi or Po can be far wider than the real one, as it is in PbTe and Bi₂Te₃.", "With spin–orbit coupling a gap in r²SCAN+rVV10 is usually too narrow, so it needn't be nearer the real one than the gap without."], "caution": "Some of these results are doubtful; see the notes after them.", "structure": {"cell": {"a": 5.169, "b": 19.292, "c": 8.694}, "sites": [["Ba", "4a", 0, 0.0361, 0], ["Ba", "4a", 0, 0.2018, 0.3338], ["Ca", "4a", 0, 0.404, 0.1521], ["Bi", "4a", 0, 0.1762, 0.7428], ["Bi", "4a", 0, 0.438, 0.7903]], "relaxed_in": "r²SCAN+rVV10", "starting_structure": "a calculated one from the Alexandria database"}, "values": {"host_band_gap_eV": 1.36, "stable_charges": [2, 1, 0, -1], "transition_levels": [{"charges": "+2/+1", "above_valence_band_eV": 0.07, "below_conduction_band_eV": 1.29}, {"charges": "+1/0", "above_valence_band_eV": 0.67, "below_conduction_band_eV": 0.7}, {"charges": "0/-1", "above_valence_band_eV": 0.67, "below_conduction_band_eV": 0.69, "kind": "hole localised at the defect"}], "formation_energy_with_fermi_level_at_valence_band_top_eV": {"+3": 1.09, "+2": 1.06, "+1": 1.14, "0": 1.8, "-1": 2.48, "-2": 4.34}, "formation_energy_with_fermi_level_in_mid_gap_eV": 1.8, "growth_for_these_energies": {"favours_the_defect": "most", "chemical_potentials_from_elements_at_0_K_eV": {"Bi": -1.43}, "in_equilibrium_with": ["solid Ba₃Bi₂ (structure by analogy)", "solid Ba₄Bi₃ (structure by analogy)"]}, "opposite_growth": {"chemical_potentials_from_elements_at_0_K_eV": {"Bi": -1.7}, "in_equilibrium_with": ["solid Ba₃Bi₂ (structure by analogy)", "solid Ba₅Bi₃ from the Materials Project"], "adds_to_formation_energy_eV": 0.27}, "unpaired_electrons": {"+2": 1, "+1": 0, "0": 1, "-1": 0}}, "ground_state": {"method": "r²SCAN+rVV10", "program": "our DFT code", "energy_above_hull_meV_per_atom": 1, "magnetic_order": "none"}, "notes_on_the_results": {"notes": ["Aligned by the mean electrostatic potential, HSE06's valence-band top lies 0.15 eV below r²SCAN+rVV10's, and its conduction-band bottom 0.11 eV above r²SCAN+rVV10's, whose gap is 1.11 eV with the supercell's settings. These values leave out spin–orbit coupling, which narrows the ground state's gap by 0.37 eV. Unless it is said below, a deep level stays put while those edges move, so its depth changes by that edge's shift.", "At the level (0/−1) the hole is localised on a pair of Bi that were 4.33 Å apart. Its energy is taken from the orbital that it empties, in the distorted cell with that orbital filled, since r²SCAN would spread it out, and moves with the valence-band top from r²SCAN to HSE06. In our tests holes that spread this far over their neighbours came out 0.2 to 0.3 eV too deep in a cell of the usual size.", "At a charge of −1, it has 2 Bi at 3.16 to 3.56 Å, 3 Ba at 3.32 to 3.55 Å and 1 Ca at 3.43 Å, and one Ba atom has moved 1.1 Å away from it. At a charge of +1, it has 3 Bi at 3.12 to 3.52 Å and 3 Ba at 3.49 to 3.56 Å. At a charge of +2, with one unpaired electron and 61% of the atoms' spin on two Bi, it has 3 Bi at 3.08 to 3.51 Å and 3 Ba at 3.64 to 3.70 Å, and one Ba atom has moved 0.7 Å away from it. At a charge of 0 the defect has the localised hole. It is shared by two Bi, which close from 4.33 to 3.90 Å and hold 36% and 19% of its orbital.", "At a charge of +3 it or the atoms near it can rearrange, but the best such structure that was found misses being stable by 0.02 eV where it comes nearest: it has 4 Bi at 3.10 to 3.31 Å, 1 Ba at 3.64 Å and 1 Ca at 3.64 Å, and one Ba atom has moved 1.0 Å away from it.", "These energies put the crystal 1 meV per atom above its competing phases of other formulas, which is within the functional's error, so it is taken as level with them, which narrows the chemical potentials' range or fixes them. From its element at 0 K, whatever else that would form, it costs 1.43 eV less.", "The following capture's numbers are only for information, and aren't settled, since the carrier is loosely trapped, and in GaN such a one's emission came out 0.8 eV too low. At a charge of 0 the defect can capture an electron from the conduction-band bottom, which frees 0.69 eV. The atoms then move, by 7.2 amu^½ Å in mass-weighted distance, and give 0.31 eV to phonons, so the emission peaks at 0.39 eV. Of that relaxation, 0.07 eV is the correction for the cell's size, mostly for the ions' polarisation beyond it. The motion and its forces are only those within the cell. By the forces that set off that motion, the phonons' mean energy is 10 meV, and so the Huang–Rhys factor is 30. That makes the band 0.13 eV wide at half its height in the cold, and 0.30 eV at 300 K. The two states' parabolas cross 0.12 eV up, which is the classical barrier to capture without light. Any error in HSE06's gap passes into these energies.", "At a charge of +3 at least one starting structure didn't settle, or rearranged the whole cell, and is left out. That near the valence-band top, and at so high a charge, (+2/+1) may not lie in the gap at all, given the error of the correction for the cell's size.", "With the Fermi level at the valence-band top, the formation energy is 6.29 eV at a charge of −3. By these runs that charge is never stable, and in a larger cell the defect may not keep it.", "The level (+2/+1) lies inside r²SCAN's own valence band, and would leave the gap if it moved with that edge to HSE06's. The charge 0 is stable by only 0.01 eV, which is within this method's error, so it may not be stable at all. Each charge's spin was chosen at a k-point that splits degenerate levels, and in PBEsol unless another came close there, so a higher one may be the true one. Only its likeliest places were calculated, so a lower one may have been missed. Only the nearest neighbours are listed, so longer bonds may be left out."]}, "run_times": {"this_property": ["Our DFT code, r²SCAN single point, 2 runs (10 atoms): 14 s (24 k-points) and 33 s (120 k-points) on 4 vCPUs (AMD EPYC).", "Our DFT code, r²SCAN single point with band energies, 2 runs (10 atoms, 24 k-points): 16 s (bands at 8 k-points) and 36 s (bands at 49 k-points) on 4 vCPUs (AMD EPYC).", "Our DFT code, HSE06 single point with band energies (10 atoms, 48 k-points, bands at 1 k-point): 1.8 min on 32 vCPUs (AMD EPYC).", "Our DFT code, r²SCAN single point with band energies (10 atoms, 48 k-points, bands at 4 k-points): 19 s on 4 vCPUs (AMD EPYC).", "Our DFT code, r²SCAN DFPT Γ-point phonons, permittivity and Born charges with their ground state (10 atoms, 48 k-points, 324-point k-mesh for the density and further k-points of its own for the field's response): 2.6 min on 16 vCPUs (AMD EPYC).", "pydefect, finite-size charge corrections, 36 runs: 2 to 4 s each on 4 vCPUs (AMD EPYC), summing to 94 s.", "Its runs, timed or not, include those on the perfect crystal, and any on an element, but not those behind its hull of competing phases."]}}